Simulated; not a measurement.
{"formula": "RbGdTeSe", "space_group": "R3m", "property": "orbital make-up of the electronic states", "method": {"name": "r²SCAN+rVV10, with Löwdin's projections of the states", "program": "our DFT code", "known_error": "In our tests on 61 crystals, our DFT code and VASP agreed within 0.05 eV on a centre and 1 point on a share nine times in ten, but another choice of orbitals often changes a share by 10 to 60% of itself, and typically moves a centre by 0.1 eV, or by 0.3 for an early metal's d and 0.7 for a metal's p."}, "notes": ["Our DFT code projects the states on free atoms' orbitals, made orthogonal by Löwdin's method, and our own script averages over energy, so counts and shares are approximate.", "A shell's centre is the mean energy of the middle 80% of its filled states, over all its element's atoms, and its marks are the means around their 10% and 90% points. Its count includes its share of the bonds, so a formally empty shell has one too.", "r²SCAN puts Gd's filled 4f states about 3 eV too high, and its empty ones too low.", "Energies are from the valence-band top, and states are counted down to −12 eV, or −17 for Rb 4p, Gd 5d, Te 5s, Te 5p and Se 4p. A shell may have gaps between its marks, so its centre is a mean and needn't be a level. Weight in a distant band can pull a mark far out, and the centre too.", "The shares of the highest filled and the lowest empty state are means over any states that are degenerate with them. Those within 0.3 eV can differ, since a flatter band nearby can outweigh that state.", "The rest of the states lies in shells that aren't named, such as most elements' outer s, or in no orbital, as between the atoms. Most metals' empty p shells aren't projected on, so their neighbours' counts and shares take in part of that weight.", "The d shell of Gd is wide enough to take in part of the neighbours' states, so its weight in the filled states can be too high.", "These states are calculated without spin–orbit coupling, which would split Gd 4f, Rb 4p, Se 4p and Te 5p.", "The remaining notes are on the crystal's structure and ground state.", "The gap in r²SCAN+rVV10 is typically 20 to 30% too narrow, by our tests.", "With spin–orbit coupling a gap in r²SCAN+rVV10 is usually too narrow, so it needn't be nearer the real one than the gap without.", "r²SCAN+rVV10 can choose the wrong magnetic order, or give one to a crystal that really has none."], "values": {"filled_shells": {"Rb 4p": {"electrons_per_atom": 6.0, "centre_eV": -11.01, "lower_mark_eV": -11.2, "upper_mark_eV": -10.7}, "Gd 5d": {"electrons_per_atom": 1.8, "centre_eV": null, "lower_mark_eV": null, "upper_mark_eV": -1.0}, "Gd 4f": {"electrons_per_atom": 7.1, "centre_eV": -4.93, "lower_mark_eV": -5.0, "upper_mark_eV": -4.9}, "Te 5s": {"electrons_per_atom": 1.7, "centre_eV": -9.81, "lower_mark_eV": -10.5, "upper_mark_eV": -9.4}, "Te 5p": {"electrons_per_atom": 4.8, "centre_eV": -1.4, "lower_mark_eV": -2.7, "upper_mark_eV": -0.6}, "Se 4p": {"electrons_per_atom": 4.9, "centre_eV": -2.07, "lower_mark_eV": -3.0, "upper_mark_eV": -1.0}}, "shares_within_0.3_eV_of_the_valence_band_top_percent": {"Te 5p": 68, "Se 4p": 19, "Gd 5d": 8, "Gd 4f": 4, "the rest": 2}, "shares_within_0.3_eV_of_the_conduction_band_bottom_percent": {"Gd 5d": 48, "Gd 4f": 36, "Se 4p": 3, "Te 5p": 2, "the rest": 11}, "shares_of_the_highest_filled_state_percent": {"Te 5p": 68, "Se 4p": 22, "Gd 4f": 5, "Gd 5d": 4, "the rest": 1}, "shares_of_the_lowest_empty_state_percent": {"Gd 5d": 75, "Se 4p": 4, "Te 5p": 2, "Gd 4f": 1, "the rest": 18}}, "structure": {"cell": {"a": 4.375, "c": 24.559}, "sites": [["Rb", "3a", 0, 0, 0], ["Gd", "3a", 0, 0, 0.49], ["Te", "3a", 0, 0, 0.23], ["Se", "3a", 0, 0, 0.7626]], "relaxed_in": "r²SCAN+rVV10", "starting_structure": "a calculated one from the Open Quantum Materials Database"}, "ground_state": {"method": "r²SCAN+rVV10", "program": "our DFT code", "energy_above_hull_meV_per_atom": 13, "magnetic_order": "antiferromagnetic"}, "notes_on_the_results": {"notes": ["Part of Gd 5d lies far down, among the s bands, which pull its lower mark down to −9.8 eV, and can pull its centre too, which comes out at −2.63 eV, so neither is given as a value.", "The highest energy at which Rb 4p holds most of the states is −10.86 eV, and the next band begins 0.80 eV above that."]}, "run_times": {"this_property": ["Our DFT code, r²SCAN+rVV10 single point with density of states (8 atoms, 144 k-points, 1,352-point k-mesh for the density of states, spin-polarised): 2.6 min on 16 vCPUs (Intel Xeon)."]}}